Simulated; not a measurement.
{"formula": "GaTaO4", "space_group": "Pnc2", "property": "spontaneous polarisation and its reversal", "method": {"name": "r²SCAN, by the Berry phase along a path from a relaxed non-polar structure, at 0 K", "program": "The DFT code, with our own scripts for that structure, the path, the branch and the barrier", "known_error": "In our tests on 22 ferroelectric phases, the polarisation at 0 K was typically 28% from the one measured at finite temperature and usually too high, by half or more in all five with barriers under 5 meV per atom. At worst it was 6.6 times the measured one in SrBi₂Ta₂O₉ and 3.5 times in Sn₂P₂S₆, or 1.9 and 2.3 times other published values, which we took up only after seeing those misses. No measurement tests the barrier or the field."}, "notes": ["The polarisation by this route is the change from the reference, a non-polar structure halfway to the reversed crystal, on the one branch that the Berry phase follows over 7 points of a path from there to the crystal, which are interpolated and not relaxed. It is the charge that this route carries, and one that moves other atoms, or turns whole molecules, can give another size or the opposite sign.", "The reference was relaxed with its symmetry held, and is given with its own axes, origin and order of sites.", "The shifts of the crystal's sites run from the reference to the crystal, and are measured from the mean of the O atoms.", "The reference is the top of the path. Another route could be easier.", "References were sought only in the crystal's primitive cell. An antipolar order that needs a larger cell wasn't tried, and could lie far lower, even below the crystal.", "The values leave out spin–orbit coupling.", "The remaining notes are on the crystal's structure and ground state.", "In a wide-gap oxide of Ti, V, Nb, Ta, Mo or W, the gap in r²SCAN is typically 0 to 15% below the measured edge of absorption, by our tests."], "caution": "Some of these results are doubtful; see the notes after them.", "structure": {"cell": {"a": 4.935, "b": 4.637, "c": 5.575}, "sites": [["Ga", "2a", 0, 0, 0], ["Ta", "2b", 0.5, 0, 0.3548], ["O", "4c", 0.1776, 0.2294, 0.2796], ["O", "4c", 0.3289, 0.7246, 0.5561]], "relaxed_in": "r²SCAN", "starting_structure": "a calculated one from the Materials Project"}, "values": {"spontaneous_polarisation_μC_per_cm2": null, "switching_barrier_upper_bound_meV_per_atom": 68.5, "polar_well_depth_upper_bound_meV_per_atom": 68.5, "ideal_switching_field_upper_bound_MV_per_cm": null, "polarisation_by_this_route_μC_per_cm2": 6.1, "its_components_along_the_axes_μC_per_cm2": {"c": -6.1}, "quanta_between_branches_μC_per_cm2": {"c": 70.0}, "shifts_along_the_polarisation_Å": {"Ga": -0.46, "Ta": 0.35, "O1": -0.16, "O2": 0.16}, "reference_band_gap_eV": 3.51, "reference_energy_above_the_crystal_meV_per_atom": 68.5, "reference_structure": {"space_group": "Pban", "origin_choice": 2, "cell": {"a": 4.804, "b": 5.229, "c": 4.805}, "sites": [["Ga", "2a", 0.25, 0.25, 0], ["Ta", "2c", 0.75, 0.25, 0.5], ["O", "8m", 0.0244, 0.0834, 0.2612]]}}, "ground_state": {"method": "r²SCAN", "program": "dft", "energy_above_hull_meV_per_atom": 27, "magnetic_order": "none"}, "notes_on_the_results": {"notes": ["Those differ slightly, which adds to the error of any difference between the runs, and can by itself fail a check.", "The polarisation is given as this route's and not as the crystal's, since the route carries so little charge for its barrier that a field is unlikely to drive it.", "No switching field is given, since the polarisation, as interpolated over 4 even steps, grows only slowly along part of the path, or falls there.", "The path has a gap at every point that was calculated.", "Another reference, in space group P2/c, lies 211 meV per atom above the crystal. Its unrelaxed path's barrier is 211 meV per atom. By that route the polarisation would be 28.9 μC/cm² along +c, since other atoms end in other places, and so more or less charge is carried across the crystal.", "Another reference, in space group Pmna, lies 253 meV per atom above the crystal. Its unrelaxed path's barrier is 253 meV per atom. By that route the polarisation would be 134 μC/cm² along +c, since other atoms end in other places, and so more or less charge is carried across the crystal.", "Another reference, in space group Pmna, lies 253 meV per atom above the crystal. Its unrelaxed path's barrier is 311 meV per atom. By that route the polarisation would be 146 μC/cm² along −c, since other atoms end in other places, and so more or less charge is carried across the crystal.", "The search went on to far references, which take a large shear, or a shift of over 1.2 Å for some atom or 0.56 Å as a root mean square. Their paths' values are printed only for comparison, since a real crystal may well not switch by so long a route.", "A far one, in space group P2_1/c, lies 175 meV per atom above the crystal. Its unrelaxed path's barrier is 416 meV per atom, and it carries 6.1 μC/cm².", "A far one, in space group P4/nbm, lies 452 meV per atom above the crystal. Its unrelaxed path's barrier is 452 meV per atom, and it carries 63.9 μC/cm².", "The remaining notes are on the crystal's structure and ground state.", "The crystal lies 27 meV per atom above another structure of this formula, one built by analogy with a form of InTaO₄, in space group P2/c."]}, "run_times": {"this_property": ["r²SCAN relaxation, 10 runs (12 atoms): from 10 s (96 k-points, 2 steps) to 23 s (72 k-points, 10 steps) on 4 vCPUs (AMD EPYC), summing to 2.7 min.", "r²SCAN relaxation (12 atoms, 250 k-points, 2 steps): 9 s on 16 vCPUs (AMD EPYC).", "r²SCAN single point, 5 runs (12 atoms): from 13 s (300 k-points) to 18 s (320 k-points) on 4 vCPUs (AMD EPYC), summing to 75 s.", "r²SCAN single point with band energies, 13 runs (12 atoms): from 7 s (96 k-points, bands at 4 k-points) to 17 s (90 k-points, bands at 135 k-points) on 4 vCPUs (AMD EPYC), summing to 2.3 min.", "r²SCAN single point with band energies (12 atoms, 60 k-points, bands at 147 k-points): 7 s on 16 vCPUs (AMD EPYC).", "r²SCAN single point with Berry-phase polarisation, 43 runs (12 atoms, 150 k-points): 9 to 17 s each on 4 vCPUs (AMD EPYC), summing to 9.3 min.", "The learned potential PET-OMat, screening of polarisation-switching paths (12 atoms, 2 paths): 10 s on 4 vCPUs (Intel Xeon).", "r²SCAN single point with Berry-phase polarisation (12 atoms, 150 k-points): 21 s on 4 vCPUs (AMD EPYC).", "Together these used 69 vCPU-minutes."]}}